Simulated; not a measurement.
{"property": "binding energies and charge levels of a defect pair", "host": "bulk 2H-WS₂", "formula": "WS2", "space_group": "P6_3/mmc", "defect": "O on a site of S next to Ta on a site of W", "symbol": "O_S–Ta_W", "method": "The defects' values and the gaps are calculated by DFT, and not measured. The main ones are the hybrid HSE06's, with r²SCAN's beside them where those were obtained. The program is the DFT code, a plane-wave PAW code, at 420 eV, with one mean-value k-point in each supercell. In every functional the cell is held at the measured lattice, and the host's sites and the distances between them are r²SCAN's. At each charge r²SCAN relaxed many starts in the small cell (sites, bonds made or broken, spins and random moves), and the best of those in the main cell. HSE06 then relaxed the best few at the charges that might be stable, with further starts where a carrier might settle on one atom. Charged cells have Kumagai and Oba's correction (Phys. Rev. B 89, 195205), by our own code, with the static permittivity. Band edges are the perfect crystal's in the same functional, a hybrid's from a coarse mesh plus r²SCAN's change to a fine one, and they aren't shifted to the measured gap. As a check of the size, r²SCAN's lowest structures were relaxed again in the large cell. There is no spin–orbit coupling, dispersion term or vibrational energy. Each run's spin is collinear and fixed. Open shells with no net spin were tried only on dangling bonds in a covalent crystal, or where some moments had turned over by themselves. Holes on separate anions were mostly tried only with parallel spins, so their net spin is undecided.", "known_error": "Against 60 measured levels of pairs, most of them in Si and none a deep one in an oxide, this method's HSE06 missed by 0.09 eV on average and by at most 0.42, so close levels or spins may be in the wrong order, and 14 of the 60 came out metastable or at or beyond a band's edge. Against 18 measured binding energies HSE06 missed by 0.21 eV on average and by at most 0.74, nearly always binding too strongly. Other functionals' values weren't checked against measurements. Levels in wide-gap oxides and nitrides are probably less sure, since they move with the share of exact exchange. The large cell moved about 95% of r²SCAN's levels and bindings by 0.09 eV or less, though it tends to move a layered host's further. Searching 61 defects again, with three times the random moves, found a lower state in HSE06 for 5 of them, by 0.2 to 0.5 eV, and at 7 of 183 stable charges.", "definitions": "The two parts are nearest neighbours of their kinds of site, and an interstitial lies beside its partner or on an atom beside it. A binding energy is the separate parts' energy less the pair's, so it's positive where they attract. At a fixed charge the parts share it in the cheapest way that their counted states allow, which may leave a hole (h⁺) or an electron (e⁻) to the crystal. At a given Fermi level each has its own stable charge, and electrons come and go at that level. A neutral defect is the lowest of its neutral state and its charged ones with their carriers given to the crystal, at the band's edge or self-trapped. Each charge has the lowest sites, shape and spin that were found for it, so a level may join states on unlike sites. Levels are thermodynamic. Stable charges, structures and unlabelled values are HSE06's. A level at or just beyond an edge is of a localised state, and may lie inside the real gap, above all where HSE06's is too narrow. Another functional's values are for the same charges, from its own valence band, and may lie outside its own gap. They're left out where no such state was obtained in it, or its lowest isn't counted. A state isn't counted if a carrier has over 30% of its weight spread on the far half of the atoms, so shallow, hydrogen-like levels are missing, and such a donor or acceptor shows as charged across the gap. Nor is one in which the host breaks down at an extreme charge, by joining its anions with more holes than the parts bring or by further atoms leaving their sites, though most that have a milder charge's shape do count, as do most pairs with v_O at +2. Such states weren't searched in full. A state's energy is its cell's less the perfect cell's, with its electrons exchanged at the valence band's top and no reservoir for its atoms. Its nearest atoms are in Å from its middle. An atom's moment is the spin in its share of the cell, which can be a neighbour's dangling bond's. A small v is a vacancy.", "notes_with_values_in_HSE06_unless_they_name_another_method": ["Some of these results are doubtful; see the notes after them."], "band_gap_eV": {"HSE06": 1.51, "r2SCAN": 1.09}, "binding_energies": {"at_fixed_charge": [{"reaction": "O_S(0) + Ta_W(-1) → O_S–Ta_W(-1)", "binding_eV": {"HSE06": 0.23, "r2SCAN": 0.21, "r2SCAN_in_the_large_cell": 0.2}}], "by_fermi_level_in_HSE06": [{"fermi_level": "the valence band's top", "reaction": "O_S(0) + Ta_W(-1) → O_S–Ta_W(-1)", "binding_eV": {"HSE06": 0.23}}, {"fermi_level": "mid-gap", "reaction": "O_S(0) + Ta_W(-1) → O_S–Ta_W(-1)", "binding_eV": {"HSE06": 0.23}}, {"fermi_level": "the conduction band's bottom", "reaction": "O_S(0) + Ta_W(-1) → O_S–Ta_W(-1)", "binding_eV": {"HSE06": 0.23}}], "between_neutral_defects_in_HSE06": {"binding_eV": {"HSE06": 0.23}, "with_their_carriers_in_the_crystal": ["O_S–Ta_W(-1)", "Ta_W(-1)"]}, "further_apart_in_r2SCAN": {"charge": -1, "about": "Some pairings beyond nearest neighbours, on the nearest pair's kinds of site, each relaxed once at its spin, with no search. A negative energy means that it's bound more strongly.", "pairings": [{"sites_apart_Å": 3.96, "energy_above_the_nearest_pair_eV": {"r2SCAN": 0.19}}, {"sites_apart_Å": 4.6, "energy_above_the_nearest_pair_eV": {"r2SCAN": 0.24}}, {"sites_apart_Å": 5.06, "energy_above_the_nearest_pair_eV": {"r2SCAN": 0.19}}, {"sites_apart_Å": 5.06, "energy_above_the_nearest_pair_eV": {"r2SCAN": 0.2}}]}}, "stable_charges_in_HSE06": [-1], "charge_transition_levels": [], "parts_alone": {"O_S": {"stable_charges_in_HSE06": [0], "charge_transition_levels": []}, "Ta_W": {"stable_charges_in_HSE06": [-1], "charge_transition_levels": []}}, "states": [{"method": "HSE06", "charge": -1, "stable_for_fermi_levels_eV": [0.0, 1.51], "net_spin_μB": 0, "structure": "One O lies 0.53 Å from a 3-fold site of S, with 2 W at 2.06 Å and 1 Ta at 2.08 Å. One Ta lies on a 6-fold site of W, with 1 O at 2.08 Å, 5 S at 2.43 to 2.44 Å and 2 W at 3.05 Å. Those two atoms are 2.08 Å apart.", "energy_eV": {"HSE06": 788.654}, "of_which_Kumagai_Oba_correction_eV": 0.22, "nearest_atoms": ["O 0.00 -0.89 -0.53", "Ta 0.00 0.89 0.53", "W -1.52 -1.75 0.55", "W 1.52 -1.75 0.55", "S -1.59 1.89 2.07", "S 1.59 1.89 2.07", "S 0.00 -0.89 2.20", "S 1.58 1.85 -1.06", "S -1.58 1.85 -1.06", "S -1.55 -3.55 -1.04", "S 1.55 -3.54 -1.04", "S -3.09 -0.86 -1.03", "S 3.09 -0.86 -1.03", "W -3.15 0.96 0.51", "W 3.15 0.95 0.51", "W 1.58 3.70 0.49", "W -1.58 3.70 0.49"]}], "search": {"charges_tried": [-3, -2, -1, 0, 1], "r2SCAN_relaxations_in_the_small_cell": 193, "r2SCAN_relaxations_in_the_main_cell": 5, "HSE06_relaxations": 2}, "host_crystal": {"lattice": "measured (Schutte et al., Journal of Solid State Chemistry, 1987, doi:10.1016/0022-4596(87)90057-0), with the atoms relaxed in r²SCAN", "primitive_cell_Å": ["3.1530 0.0000 0.0000", "-1.5765 2.7306 0.0000", "0.0000 0.0000 12.3230"], "atoms_Å": ["W 0.0000 1.8204 3.0808", "W 1.5765 0.9102 9.2423", "S 0.0000 1.8204 7.6779", "S 1.5765 0.9102 4.6451", "S 1.5765 0.9102 1.5164", "S 0.0000 1.8204 10.8066"], "static_permittivity_in_r2SCAN_xx_yy_zz": [13.4, 13.4, 5.8], "supercells": {"small": {"atoms": 72, "nearest_image_Å": 10.9}, "main": {"atoms": 120, "nearest_image_Å": 12.6, "matrix": [[0, -4, 0], [1, 0, 1], [-5, -3, 0]], "k_point": [0.23, 0.27, 0.25]}, "large": {"atoms": 240, "nearest_image_Å": 17.6}}}, "notes_on_the_results": {"notes_with_values_in_HSE06_unless_they_name_another_method": ["O_S–Ta_W(0) has a state whose carrier is too diffuse for this cell (34% of it is on the far half of the atoms), which isn't counted. As the cell gives it, it would be stable by up to 0.09 eV, so a level near that band may be missing.", "Ta_W(0) has a state whose carrier is too diffuse for this cell (34% of it is on the far half of the atoms), which isn't counted. As the cell gives it, it would be stable by up to 0.06 eV, so a level near that band may be missing."]}, "run_times": ["search of many r²SCAN relaxations, four at a time, in the small cell, 8 runs (72 atoms): 823 to 1,216 s each on 16 vCPUs (AMD EPYC).", "r²SCAN relaxation, in the main cell, 12 runs: 41 to 132 s each on 8 vCPUs (AMD EPYC, Intel Xeon).", "HSE06 band edges, in the primitive cell (6 atoms): 13 s on 32 vCPUs (AMD EPYC).", "r²SCAN band edges, in the primitive cell, 2 runs (6 atoms): 6 to 11 s each on 32 vCPUs (AMD EPYC).", "HSE06 relaxation, in the main cell, 3 runs: 6 to 11 s each on one H100.", "r²SCAN relaxation, in the large cell, 3 runs: 4 to 8 s each on one H100."]}